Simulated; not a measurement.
{"material": "amorphous SiO₂/largely crystalline HfO₂ with an oxide layer of 75% Ca and 25% W", "family": "dipole layers between amorphous silica and largely crystalline hafnia", "design": {"dopant": "W", "codopant": "Ca", "share": 75}, "added_cations_1e14_per_cm2": {"Ca": 5.44, "W": 1.81}, "method": "Learned potentials made this structure. NEP89 quenched the two films, and PET-MAD relaxed them, and then, with every mass set to 25 u, melted the middle of the stack at 5000 K, held it at 3200 K for 4.5 ps, cooled it to 1400 K in 9 ps and then to 100 K, and relaxed it. r²SCAN at 500 eV (PAW, Γ point, dipole correction) then relaxed it for up to 12 steps, towards 0.12 eV/Å. Atoms tagged 0 stayed where the potentials put them, and those tagged 2 moved as one body. The undoped stacks' and crystalline oxides' values were calculated beforehand in the DFT code, with the same PAW files. A threshold shift is the vacuum step of a blank, which is the same stack with a layer of HfO₂, less this stack's.", "check_against_measurements": "This method missed its check: for six elements, differences between mean shifts were 0.32 V off, where 0.25 was allowed and predicting no change gives 0.44. That supports a large change's direction, and not its size. The other quantities are unchecked. No measured shift was compared for Ca. No measured shift was compared for W.", "limits": "There is no silicon channel, gate metal or fixed charge, and the layer was put at the interface by hand. The potentials have no explicit long-range electrostatics. PET-MAD's energies favour large dipoles more than r²SCAN's do, so it probably exaggerates differences between layers. The slab's free faces can set its gap. The melt's height is fixed by an assumed volume for each oxide, which the added thickness mostly repeats.", "note": "This is one small glass. Its step scatters from glass to glass by 0.6 to 1.2 V, depending on the layer, so only the mean of many is a prediction. A state's shares are as the DFT code divides it among the atoms, and another division would give other shares.", "zero_of_the_shifts": "The blank only adds HfO₂ to HfO₂, which should shift nothing, yet its vacuum step lies 0.26 ± 0.05 V from that of the stack with no layer, for an unknown cause. So the zero of these shifts is unsure by about that much, and those from the blank were mostly more negative than the measured ones.", "threshold_shift_of_all_cells_V": {"mean": -0.67, "standard_error": 0.084, "cells": 128, "mean_from_the_stack_with_no_layer": -0.406}, "r2SCAN": {"vacuum_step_hafnia_less_silica_eV": -0.134, "slab_gap_eV": 3.144, "highest_filled_state_shares": {"O": 0.95, "Si": 0.03, "Hf": 0.0, "W": 0.0, "Ca": 0.02}, "lowest_empty_state_shares": {"O": 0.38, "Si": 0.01, "Hf": 0.06, "W": 0.54, "Ca": 0.01}, "threshold_shift_V": -0.832, "largest_force_left_eV_per_angstrom": 0.609, "dopants": {"Ca": {"effective_coordination_number": 4.74, "oxygen_bond_angstrom": 2.33, "share_of_its_oxygens_on_Si": 0.54, "share_of_its_oxygens_on_Hf": 0.54}, "W": {"effective_coordination_number": 4.54, "oxygen_bond_angstrom": 1.837, "share_of_its_oxygens_on_Si": 0.4, "share_of_its_oxygens_on_Hf": 0.4}}, "Si_O_Si_bridges": 40, "oxygens_on_one_Si": 16, "O_O_bonds": 0}, "HSE06_on_that_structure": {"vacuum_step_hafnia_less_silica_eV": -0.193, "slab_gap_eV": 4.243}, "structure_from_the_learned_potentials": {"cell_angstrom": [10.5, 10.5, 29.0], "elements": "O Si Si Si O O O Si O O O O O O O Si O O Si Si O O Si O O Si O O Si O Si O Si O Si O O O Si O O O O O Si Si O O O Si O O O O Si O O Si O O O O O Si O Si O Si Si Si O O O O Hf O O O Hf Hf O Hf O Hf Hf O O Hf O O O O Hf O O O O Hf Hf O O O Hf O O Hf O O O O Hf O Hf Hf O O Hf Hf Hf O O O O O O O O O Hf O O Hf Hf Hf Hf O O O O Hf O O O O W Ca Ca Ca Ca O Ca O O O O O O W O Ca O O O O", "tags": "00010101100101010011101101110001011110000001000010010101011110101100010112121211111222221212111212222222112122211212121121221211112122121122211111111111111111111111", "positions_angstrom": [[7.743, 0.365, 5.527], [9.655, 6.299, 8.146], [7.18, 1.645, 6.402], [8.558, 5.653, 10.707], [1.966, 5.513, 5.729], [2.867, 3.921, 9.798], [10.245, 7.582, 7.361], [2.736, 9.33, 10.186], [9.918, 0.333, 10.529], [6.762, 8.245, 5.333], [7.498, 1.3, 7.98], [7.308, 6.66, 13.087], [8.402, 5.485, 7.495], [5.404, 0.548, 12.256], [0.429, 5.288, 8.068], [9.444, 10.43, 12.07], [3.124, 0.401, 6.754], [3.268, 7.054, 7.492], [1.436, 0.52, 13.969], [2.242, 3.362, 11.273], [8.743, 10.298, 16.215], [9.973, 4.476, 5.776], [4.213, 7.612, 10.849], [2.535, 7.883, 10.998], [5.882, 6.712, 7.32], [8.234, 8.759, 16.042], [4.885, 7.502, 12.28], [9.473, 5.292, 11.894], [1.796, 0.036, 7.624], [5.55, 1.588, 6.203], [4.544, 6.226, 8.078], [2.018, 0.133, 10.786], [3.195, 3.532, 8.17], [9.281, 6.668, 9.656], [1.618, 4.911, 14.048], [9.444, 7.715, 15.511], [1.819, 4.404, 12.462], [1.057, 1.199, 8.518], [6.973, 10.341, 8.529], [4.412, 6.795, 5.193], [4.245, 4.676, 7.696], [9.366, 8.758, 5.341], [4.045, 2.17, 8.279], [0.281, 4.719, 15.007], [7.913, 9.271, 5.922], [8.308, 4.665, 6.098], [7.144, 5.593, 5.294], [2.264, 9.379, 8.669], [1.959, 3.072, 17.194], [2.872, 6.86, 5.914], [5.365, 10.351, 8.171], [4.568, 6.46, 9.711], [7.734, 9.245, 7.57], [4.367, 9.144, 10.25], [6.051, 6.814, 5.708], [0.948, 2.502, 10.838], [7.751, 3.126, 6.072], [6.732, 0.952, 11.266], [7.977, 0.671, 12.314], [2.932, 0.156, 13.199], [1.333, 9.718, 14.926], [1.903, 3.441, 7.158], [0.147, 0.546, 12.981], [0.908, 4.65, 6.635], [7.112, 5.307, 10.329], [4.066, 1.322, 12.87], [0.64, 10.018, 6.652], [0.274, 8.526, 6.161], [4.538, 0.976, 7.321], [0.812, 1.049, 10.142], [1.712, 7.989, 5.523], [7.039, 10.226, 10.148], [2.662, 8.009, 16.24], [2.275, 5.802, 21.985], [1.546, 2.187, 19.135], [10.248, 2.307, 21.779], [3.64, 1.343, 19.366], [2.276, 9.303, 21.988], [5.411, 2.451, 19.574], [5.259, 5.668, 19.585], [5.121, 4.706, 12.714], [2.014, 5.85, 19.405], [0.608, 0.667, 17.652], [3.742, 9.301, 23.386], [6.406, 0.558, 22.284], [7.521, 2.309, 21.986], [4.994, 5.807, 21.802], [6.406, 7.556, 22.284], [2.49, 9.423, 18.849], [5.037, 0.555, 23.758], [6.451, 7.37, 20.179], [7.852, 4.058, 23.802], [0.113, 9.248, 19.493], [6.542, 4.117, 20.205], [0.398, 8.546, 17.563], [7.519, 9.308, 21.989], [4.764, 3.242, 16.604], [3.742, 2.301, 23.386], [8.998, 2.306, 23.366], [10.291, 7.557, 23.733], [7.85, 0.559, 23.801], [10.247, 5.806, 21.779], [3.741, 5.801, 23.384], [4.993, 9.307, 21.803], [1.103, 7.446, 20.149], [0.829, 7.172, 16.207], [2.594, 7.551, 23.802], [8.801, 2.824, 16.266], [2.594, 4.052, 23.802], [5.037, 7.553, 23.759], [1.162, 0.552, 22.267], [6.893, 2.362, 18.122], [2.022, 9.885, 16.944], [1.162, 4.051, 22.264], [3.686, 6.76, 19.058], [2.593, 0.551, 23.807], [9.083, 1.208, 17.564], [8.998, 5.805, 23.366], [7.11, 4.017, 16.955], [3.322, 0.869, 16.474], [10.292, 4.053, 23.735], [8.829, 10.47, 19.135], [10.289, 0.556, 23.734], [5.037, 4.055, 23.76], [9.014, 8.023, 19.765], [4.994, 2.308, 21.803], [6.1, 0.48, 20.174], [0.996, 5.742, 17.639], [4.142, 9.918, 19.805], [1.669, 1.938, 14.663], [2.276, 2.3, 21.988], [7.323, 9.074, 19.32], [1.161, 7.552, 22.264], [8.998, 9.306, 23.366], [10.339, 3.993, 16.895], [7.521, 5.807, 21.987], [4.074, 4.034, 19.409], [1.385, 4.034, 20.091], [7.852, 7.556, 23.801], [6.406, 4.057, 22.285], [10.247, 9.306, 21.779], [6.111, 5.59, 17.787], [0.992, 0.566, 20.206], [1.512, 6.577, 14.074], [3.309, 2.632, 15.825], [5.392, 7.663, 16.818], [3.093, 8.167, 13.878], [9.638, 6.936, 13.338], [8.683, 5.848, 19.853], [7.61, 8.301, 17.494], [5.357, 4.077, 10.582], [5.326, 9.208, 18.481], [3.493, 2.424, 11.783], [8.772, 5.014, 17.626], [2.847, 4.297, 14.915], [4.774, 6.772, 14.784], [6.535, 2.335, 10.613], [5.931, 5.784, 13.828], [6.73, 4.733, 15.056], [6.838, 8.922, 12.916], [9.134, 8.894, 12.371], [4.359, 2.075, 14.258], [6.935, 8.654, 15.085], [10.168, 2.769, 18.528]]}, "structure_after_r2SCAN": {"cell_angstrom": [10.5, 10.5, 29.0], "elements": "O Si Si Si O O O Si O O O O O O O Si O O Si Si O O Si O O Si O O Si O Si O Si O Si O O O Si O O O O O Si Si O O O Si O O O O Si O O Si O O O O O Si O Si O Si Si Si O O O O Hf O O O Hf Hf O Hf O Hf Hf O O Hf O O O O Hf O O O O Hf Hf O O O Hf O O Hf O O O O Hf O Hf Hf O O Hf Hf Hf O O O O O O O O O Hf O O Hf Hf Hf Hf O O O O Hf O O O O W Ca Ca Ca Ca O Ca O O O O O O W O Ca O O O O", "tags": "00010101100101010011101101110001011110000001000010010101011110101100010112121211111222221212111212222222112122211212121121221211112122121122211111111111111111111111", "positions_angstrom": [[7.743, 0.365, 5.527], [9.655, 6.299, 8.146], [7.18, 1.645, 6.402], [8.626, 5.591, 10.784], [1.966, 5.513, 5.729], [2.965, 3.906, 9.766], [10.245, 7.582, 7.361], [2.844, 9.29, 10.149], [10.1, 0.27, 10.573], [6.762, 8.245, 5.333], [7.498, 1.3, 7.98], [7.807, 6.352, 12.327], [8.402, 5.485, 7.495], [5.697, 0.313, 12.13], [0.429, 5.288, 8.068], [9.793, 10.252, 12.105], [3.124, 0.401, 6.754], [3.268, 7.054, 7.492], [1.843, 0.333, 13.889], [2.521, 3.209, 11.201], [9.31, 9.875, 15.937], [9.973, 4.476, 5.776], [4.387, 7.609, 10.77], [2.712, 7.872, 11.031], [5.882, 6.712, 7.32], [8.868, 8.313, 15.733], [5.222, 7.51, 12.1], [9.889, 5.074, 11.569], [1.796, 0.036, 7.624], [5.55, 1.588, 6.203], [4.544, 6.226, 8.078], [2.186, 0.12, 10.744], [3.195, 3.532, 8.17], [9.212, 6.698, 9.647], [2.26, 4.702, 13.976], [10.11, 7.324, 15.208], [2.297, 4.23, 12.416], [1.057, 1.199, 8.518], [6.973, 10.341, 8.529], [4.412, 6.795, 5.193], [4.245, 4.676, 7.696], [9.366, 8.758, 5.341], [4.045, 2.17, 8.279], [0.902, 4.578, 14.894], [7.913, 9.271, 5.922], [8.308, 4.665, 6.098], [7.144, 5.593, 5.294], [2.264, 9.379, 8.669], [2.642, 2.742, 17.054], [2.872, 6.86, 5.914], [5.365, 10.351, 8.171], [4.657, 6.409, 9.688], [7.734, 9.245, 7.57], [4.468, 9.102, 10.094], [6.051, 6.814, 5.708], [1.152, 2.435, 10.88], [7.751, 3.126, 6.072], [7.069, 0.768, 11.304], [8.259, 0.338, 12.36], [3.268, 0.012, 13.006], [1.865, 9.464, 14.75], [1.903, 3.441, 7.158], [0.468, 0.408, 13.017], [0.908, 4.65, 6.635], [7.376, 4.915, 10.12], [4.393, 1.149, 12.653], [0.64, 10.018, 6.652], [0.274, 8.526, 6.161], [4.538, 0.976, 7.321], [0.948, 1.022, 10.149], [1.712, 7.989, 5.523], [7.219, 10.104, 10.106], [3.277, 7.663, 15.99], [3.022, 5.331, 21.682], [2.167, 1.735, 18.912], [10.995, 1.835, 21.476], [4.336, 0.905, 19.07], [3.022, 8.831, 21.685], [6.111, 1.991, 19.281], [5.992, 5.195, 19.29], [5.602, 4.465, 12.489], [2.747, 5.386, 19.138], [1.255, 0.307, 17.382], [4.488, 8.83, 23.082], [7.152, 0.087, 21.98], [8.268, 1.838, 21.683], [5.74, 5.336, 21.498], [7.152, 7.085, 21.981], [3.189, 8.998, 18.574], [5.783, 0.084, 23.455], [7.159, 6.893, 19.868], [8.598, 3.587, 23.499], [0.774, 8.78, 19.244], [7.284, 3.643, 19.893], [1.037, 8.174, 17.305], [8.265, 8.836, 21.686], [5.454, 2.851, 16.381], [4.488, 1.829, 23.082], [9.745, 1.835, 23.063], [11.037, 7.085, 23.43], [8.597, 0.088, 23.498], [10.993, 5.334, 21.475], [4.487, 5.33, 23.08], [5.74, 8.835, 21.499], [1.848, 6.996, 19.855], [1.435, 6.754, 15.993], [3.34, 7.079, 23.499], [9.511, 2.418, 15.942], [3.34, 3.58, 23.498], [5.783, 7.081, 23.456], [1.908, 0.08, 21.963], [7.635, 1.912, 17.781], [2.655, 9.514, 16.719], [1.908, 3.58, 21.961], [4.422, 6.259, 18.669], [3.34, 0.08, 23.503], [9.681, 0.793, 17.297], [9.745, 5.334, 23.063], [7.794, 3.577, 16.594], [3.943, 0.533, 16.172], [11.038, 3.582, 23.431], [9.503, 10.009, 18.834], [11.036, 0.085, 23.431], [5.783, 3.584, 23.457], [9.696, 7.55, 19.473], [5.741, 1.837, 21.5], [6.812, 0.032, 19.862], [1.616, 5.341, 17.458], [4.831, 9.479, 19.533], [2.118, 1.738, 14.606], [3.023, 1.829, 21.685], [8.007, 8.61, 19.009], [1.907, 7.081, 21.961], [9.744, 8.834, 23.063], [11.008, 3.568, 16.671], [8.267, 5.335, 21.684], [4.789, 3.581, 19.195], [2.073, 3.584, 19.814], [8.598, 7.085, 23.497], [7.152, 3.586, 21.981], [10.993, 8.835, 21.476], [6.796, 5.107, 17.464], [1.687, 0.085, 19.923], [2.172, 6.354, 13.901], [3.924, 2.322, 15.675], [5.98, 7.154, 16.607], [3.625, 8.044, 13.756], [10.415, 6.682, 12.951], [9.425, 5.366, 19.557], [8.251, 7.836, 17.182], [5.652, 3.764, 10.301], [5.999, 8.753, 18.207], [3.813, 2.234, 11.543], [9.415, 4.577, 17.327], [3.462, 4.072, 14.843], [5.46, 6.431, 14.46], [6.943, 2.18, 10.733], [6.583, 5.48, 13.477], [7.456, 4.432, 14.65], [7.316, 8.618, 12.636], [9.638, 8.683, 12.277], [4.786, 1.923, 13.994], [7.605, 8.099, 14.737], [10.786, 2.349, 18.291]]}, "run_times": ["melt and quench of 2 cells with the learned potential PET-MAD, 64 runs (164 atoms): 2,000 to 4,723 s each on 4 vCPUs (AMD EPYC, Intel Xeon).", "r²SCAN relaxation, 128 runs (164 atoms): 108 to 701 s each on 16 vCPUs (AMD EPYC, Intel Xeon).", "HSE06 single point, 4 runs (164 atoms): 412 to 460 s each on 16 vCPUs (AMD EPYC)."]}